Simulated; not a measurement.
{"stack_from_the_bottom_up": "Ru(0001) | about 7.5 F atoms per nm² | Ru(0001)", "subject": "The electrical resistance and the adhesion of a join that holds foreign atoms, such as an etch, a precursor or the air leaves, as at the floor of a via in a chip's wiring.", "series": ["Conductors on both sides of about 7.5 F atoms per nm² (what changes is the conductor)", "Ru(0001) | about 7.5 F atoms per nm² | another conductor (what changes is that conductor, and with it the match of the lattices)", "F between two crystals of Ru(0001) (what changes is its amount)", "About 7.5 foreign atoms per nm² between two crystals of Ru(0001) (what changes is their element)"], "method": {"structure": "Plane-wave PAW r²SCAN in our DFT code, at 0 K, with a smooth cutoff centred on 570 eV and no spin–orbit coupling. The slab has 91 atoms and 57 Å², with vacuum beyond it and a dipole correction. Its crystals share one plane lattice, at which each bulk was relaxed along the normal. Each lead's outer planes keep that bulk's spacing, and the upper ones move as one block. The rest was relaxed with 12 k-points in the plane and 0.2 eV of Gaussian smearing, without spin.", "search": "The learned potentials PET-MAD-XS and PET-MAD proposed forms, in 1,395 relaxations and short anneals. Those varied each crystal's translation and twin, the foreign atoms' places, and the number of each lead's atoms at its face (by whole formula units), which come from or go to its bulk. 3 of 4 independent searches ended within 0.01 J/m² of PET-MAD's lowest. r²SCAN relaxed 13 forms, and the lowest that kept both leads' crystals whole is given, whose start PET-MAD had put 0.11 J/m² over its own. The faces, their orientation and the repeat were chosen, and the foreign atoms were kept at the join and from forming a gas's molecules, so their loss wasn't tried.", "resistance": "Landauer transmission at zero bias between two semi-infinite perfect crystals, from plane-wave PAW DFT in our DFT code, in r²SCAN, PBEsol and LAK (the meta-GGA of Lebeda, Aschebrock and Kümmel), all on one structure. The junction's potential comes from a slab of 190 atoms, with about 15 Å or more of each crystal, k-points that span 38 Å or more, a Gaussian smearing of 0.1 eV and no search for lower electronic states. Each crystal's potential comes from a bulk run of its own. The plane waves fade out smoothly around 570 eV in r²SCAN, 510 eV in PBEsol and 570 eV in LAK. The conductance per area, G, is averaged over the electrons' energies at 300 K, with the atoms at rest, and is summed over 100 inequivalent k-points in r²SCAN, on a fixed mesh of 14×14. With G₁ and G₂ the perfect crystals' ballistic conductances, the specific resistance is 1/G − (1/G₁ + 1/G₂)/2, a formula that takes the arriving electrons' directions to be randomised. 1 fΩ m² is 10⁻¹⁵ Ω m².", "adhesion": "The work of separation is the least that was found for a cut at the join, with the foreign atoms free to take any place on either face, so a fast crack may need more. The leads' atoms only relax after each such move, though that can rebuild a face. None comes from or goes to the bulk on parting, so the faces keep any vacancies of the join. The potentials relaxed 693 partings, and r²SCAN their best 6. Those came from two independent searches, whose works differed by 0.03 J/m² (1.1%). They tried other places for the foreign atoms only in cuts that ran among them or within about a plane of the nearest, though then from any depth, and only relaxed the other cuts. Each half keeps the stack's plane lattice, and was shaken and relaxed by r²SCAN, with no other search for reconstructions. The energies are single points with 28 k-points and 0.15 eV of smearing, extrapolated to none, each with a search for lower electronic states, which tries other magnetic orders in r²SCAN only. PBEsol and RPBE use r²SCAN's structures, scaled evenly to their own mean volume of the two leads."}, "checks_and_errors": {"resistance": "This method missed its lab check. On sharp joins of 27 pairs of elemental metals, the main method differed from the resistances measured in cold, mostly sputtered multilayers by a factor of 1.8 on average, with 16 too high, and several off by over threefold. A magnet counted by a quarter of the sum of its two spins' resistances. Without the 4 pairs that mix most in those samples the mean factor was 1.6. Where two pairs' measurements differ by over 75%, it ordered them rightly 83% of the time. Through a layer of h-BN it was many orders of magnitude under the one measurement, whose transferred sheet may not have been in clean contact. We found no usable measurement for a conducting liner, a residue or a compound's join. As a second code, SIESTA with TBtrans repeated 88 of our smaller junctions in PBEsol, on the same structures and by the same formula. Of those, 53 had a liner or residue, and 81 were drawn at random. It gave no result on 2 more. It hadn't finished 2 more. Our DFT code's whole resistance differed from SIESTA's by a median 1.9%, and by at most 17%.", "adhesion": "Works of adhesion missed our lab check, on 12 similar pairs, nearly all with Cu. Clean cells at 0 K differed from the measurements, most of which were made hot, by 99% of their size on average (10 too high).", "our_tests_of_these_stacks": "In 12 stacks, longer leads with refined k-points moved the resistance by under 4%, but by 9% through graphene. In eight, denser k-points moved the work by under 1%. The structure is far less sure. Nearly tied forms have differed twofold in resistance. In ten such joins a repeat of 1.6 to 2 times the area, with nearly the same amount, changed the resistance by a median 11% and by up to 33%. It changed the work by a median 11% and by up to 43%, except that the weakest join's doubled. Those changes include any misses of the searches. In 12 drawn at random, a search of twice the effort from another seed ended over 0.01 J/m² lower twice and higher twice, by up to 0.09 J/m² (about 4% of a typical work). ", "limits": "A join with foreign atoms is in the lowest form that was found with the conductors' faces free to rearrange, and not as a process would leave it. Leads of one conductor are aligned or twinned, so their clean join has no ordinary grain boundary and little or no resistance, whereas two conductors' has its own. The repeat is too small for wide islands. Semilocal functionals can make an oxide or a halide conduct too well."}, "layers_in_r²SCAN": {"lower Ru": {"crystal": "hcp", "surface_cells": 9, "principal_strains_in_the_plane_percent": [0.0, 0.0], "strain_along_the_normal_percent": 0.0}, "F": {"atoms": {"F": 4}, "atoms_per_nm2": 7.0, "range_of_their_heights_A": 0.78}, "upper Ru": {"crystal": "hcp", "surface_cells": 9, "principal_strains_in_the_plane_percent": [0.0, 0.0], "strain_along_the_normal_percent": 0.0, "least_angle_between_its_closest_rows_and_those_of_the_crystal_below_deg": 0}, "the_conductor's_atoms_at_the_join_beyond_two_perfect_faces": -3}, "resistance": {"by_method": {"r²SCAN": {"specific_resistance_fOhm_m2": 0.653, "conductance_per_fOhm_m2": 0.8049, "perfect_crystal's_ballistic_conductance_per_fOhm_m2": 1.7, "percent_of_channels_reflected": 52.6, "change_in_the_resistance_on_every_other_k_point_percent": -0.8}, "PBEsol": {"specific_resistance_fOhm_m2": 0.642, "conductance_per_fOhm_m2": 0.8103, "perfect_crystal's_ballistic_conductance_per_fOhm_m2": 1.69, "percent_of_channels_reflected": 52.0, "change_in_the_resistance_on_every_other_k_point_percent": -0.5}, "LAK": {"specific_resistance_fOhm_m2": 0.67, "conductance_per_fOhm_m2": 0.7966, "perfect_crystal's_ballistic_conductance_per_fOhm_m2": 1.71, "percent_of_channels_reflected": 53.3, "change_in_the_resistance_on_every_other_k_point_percent": -1.2}}, "range_across_methods_as_percent_of_their_mean": 4.2, "what_it_adds_to_a_via_of_10_by_10_nm_in_r²SCAN_ohm": 6.53}, "adhesion": {"the weakest cut": {"work_of_separation_J_m2": {"r²SCAN": 2.79, "PBEsol": 2.96, "RPBE": 1.89}, "F_atoms_on_each_half": {"lower": 4, "upper": 0}, "outer_layers_of_each_relaxed_half_ending_at_its_face": {"lower": "9 Ru / 6 Ru / 4 F", "upper": "9 Ru / 9 Ru / 9 Ru"}, "work_functions_of_the_parted_faces_in_r²SCAN_eV": {"lower half": 5.81, "upper half": 5.04}}}, "other_low_forms": [{"r²SCAN_energy_over_the_given_form_J_m2": 0.027, "r²SCAN_specific_resistance_fOhm_m2": 0.496}, {"r²SCAN_energy_over_the_given_form_J_m2": 0.103, "r²SCAN_specific_resistance_fOhm_m2": 0.541}], "with_copper_for_comparison": {"Cu(111) | about 7.5 F atoms per nm² | Cu(111)": {"specific_resistance_fOhm_m2": {"r²SCAN": 1.11, "PBEsol": 1.05, "LAK": 1.14}, "work_of_separation_J_m2": {"r²SCAN": 1.47, "PBEsol": 1.47, "RPBE": 0.62}, "notes": ["On parting, 1 Cu of the leads moved by over 1 Å (up to 2.7), and the work includes whatever that rebuilding gains."]}}, "bonds_and_charges_in_r²SCAN": {"F": {"its_atoms": {"F": {"atoms": 4, "mean_bader_charge_e": -0.67}}, "their_neighbours": {"F-F": {"shortest_A": 2.22}, "F-Ru": {"shortest_A": 2.04, "within_2.42_A": {"for_each_atom": 2.5, "mean_A": 2.15}}}, "the_leads'_atoms_within_its_range_of_heights": {"Ru": {"atoms": 6, "mean_bader_charge_e": 0.2}}, "the_leads'_atoms_that_it_touches_beyond_that_range": {"Ru": {"atoms": 5, "mean_bader_charge_e": 0.21}}}, "the leads' deeper relaxed planes": {"lower Ru": {"Ru": {"atoms": 18, "mean_bader_charge_e": 0.01}}, "upper Ru": {"Ru": {"atoms": 15, "mean_bader_charge_e": 0.01}}}, "net_bader_charge_e_per_nm2": {"F": -4.7}}, "notes": ["From the bottom up, the repeat's layers of atoms around the F are 9 Ru / 9 Ru / 6 Ru + 4 F (over 0.8 Å) / 9 Ru / 9 Ru, with 2.1, 2.2, 2.2 and 2.1 Å between their mean heights. The plane there that the fewest bonds between the leads' atoms cross has 55% as many as in the lower crystal, counting a bond as fading from 2.72 to 3.04 Å."], "structure": {"about": "The relaxed slab. Its first 18 atoms and its next 18 are perfect crystal, which the lower and the upper lead continue.", "cell_A": [[8.1131, 0.0, 0.0], [-4.0565, 7.0261, 0.0], [0.0, 0.0, 33.0]], "atoms_A": [["Ru", 0.0, 0.0, 8.631], ["Ru", -1.352, 2.342, 8.631], ["Ru", -2.704, 4.684, 8.631], ["Ru", 2.704, 0.0, 8.631], ["Ru", 1.352, 2.342, 8.631], ["Ru", 0.0, 4.684, 8.631], ["Ru", 5.409, 0.0, 8.631], ["Ru", 4.057, 2.342, 8.631], ["Ru", 2.704, 4.684, 8.631], ["Ru", -2.704, 6.245, 6.5], ["Ru", 0.0, 1.561, 6.5], ["Ru", -1.352, 3.903, 6.5], ["Ru", 0.0, 6.245, 6.5], ["Ru", 2.704, 1.561, 6.5], ["Ru", 1.352, 3.903, 6.5], ["Ru", 2.704, 6.245, 6.5], ["Ru", 5.409, 1.561, 6.5], ["Ru", 4.057, 3.903, 6.5], ["Ru", 3.745, 0.959, 23.697], ["Ru", 1.041, 5.643, 23.697], ["Ru", 2.393, 3.301, 23.697], ["Ru", 1.041, 0.959, 23.697], ["Ru", -1.663, 5.643, 23.697], ["Ru", -0.311, 3.301, 23.697], ["Ru", 6.45, 0.959, 23.697], ["Ru", 3.745, 5.643, 23.697], ["Ru", 5.097, 3.301, 23.697], ["Ru", 5.097, 0.178, 25.828], ["Ru", 2.393, 4.862, 25.828], ["Ru", 3.745, 2.52, 25.828], ["Ru", 2.393, 0.178, 25.828], ["Ru", -0.311, 4.862, 25.828], ["Ru", 1.041, 2.52, 25.828], ["Ru", 7.802, 0.178, 25.828], ["Ru", 5.097, 4.862, 25.828], ["Ru", 6.45, 2.52, 25.828], ["Ru", -2.724, 6.253, 14.953], ["Ru", 0.006, 1.557, 15.021], ["Ru", -1.356, 3.906, 15.053], ["Ru", -0.048, 6.273, 15.027], ["Ru", 2.685, 1.57, 14.952], ["Ru", 1.361, 3.894, 14.97], ["Ru", 2.716, 6.24, 14.968], ["Ru", 5.404, 1.563, 15.053], ["Ru", 4.048, 3.905, 14.949], ["Ru", -0.017, 0.016, 12.914], ["Ru", -1.343, 2.337, 12.93], ["Ru", -2.699, 4.681, 12.899], ["Ru", 2.703, -0.001, 12.888], ["Ru", 1.329, 2.347, 12.913], ["Ru", 0.0, 4.683, 12.913], ["Ru", 5.409, 0.001, 12.913], ["Ru", 4.061, 2.337, 12.899], ["Ru", 2.698, 4.687, 12.882], ["Ru", -2.706, 6.245, 10.761], ["Ru", -0.002, 1.56, 10.755], ["Ru", -1.348, 3.901, 10.757], ["Ru", -0.001, 6.245, 10.751], ["Ru", 2.704, 1.562, 10.761], ["Ru", 1.349, 3.901, 10.75], ["Ru", 2.704, 6.246, 10.75], ["Ru", 5.413, 1.558, 10.757], ["Ru", 4.059, 3.9, 10.762], ["Ru", 4.072, 2.345, 17.125], ["Ru", 5.143, 0.133, 17.28], ["Ru", -0.25, 4.843, 17.279], ["Ru", 6.595, 2.434, 17.267], ["Ru", 2.653, 0.027, 17.131], ["Ru", -2.7, 4.665, 17.125], ["Ru", 3.766, 0.953, 19.41], ["Ru", 1.052, 5.635, 19.509], ["Ru", 2.369, 3.3, 19.559], ["Ru", 1.006, 0.978, 19.512], ["Ru", -1.649, 5.626, 19.41], ["Ru", -0.296, 3.29, 19.491], ["Ru", 6.467, 0.95, 19.491], ["Ru", 3.733, 5.662, 19.558], ["Ru", 5.107, 3.293, 19.407], ["Ru", 5.09, 0.18, 21.577], ["Ru", 2.396, 4.858, 21.586], ["Ru", 3.76, 2.508, 21.565], ["Ru", 2.402, 0.17, 21.551], ["Ru", -0.319, 4.864, 21.577], ["Ru", 1.041, 2.512, 21.577], ["Ru", 7.807, 0.178, 21.577], ["Ru", 5.112, 4.85, 21.565], ["Ru", 6.443, 2.521, 21.571], ["F", 3.841, 5.918, 17.541], ["F", 2.204, 3.087, 17.539], ["F", 1.909, 5.148, 16.757], ["F", 0.797, 1.103, 17.382]]}, "run_times": ["r²SCAN relaxation of a bulk crystal, in our DFT code (2 atoms): 9 s on 8 vCPUs (AMD EPYC).", "r²SCAN relaxation of the bulk crystals on their common plane lattice, in our DFT code (2 atoms): 14 s on 8 vCPUs (AMD EPYC).", "search for the stack's forms with the learned potentials PET-MAD-XS and PET-MAD, 4 runs (91 atoms): 1,203 to 2,310 s each on 16 vCPUs (AMD EPYC, Intel Xeon).", "r²SCAN relaxation of the stack, in our DFT code, 13 runs (90 to 93 atoms): 16 to 28 s each on one H200.", "r²SCAN single point of a strained bulk crystal, in our DFT code (2 atoms): 19 s on 8 vCPUs (AMD EPYC).", "r²SCAN single point, in our DFT code, 4 runs (55 to 91 atoms): 37 to 64 s each on one H200.", "search for the weakest cut with the learned potentials PET-MAD-XS and PET-MAD, 2 runs (91 atoms): 194 to 259 s each on 16 vCPUs (AMD EPYC).", "r²SCAN relaxation of one of the parted halves, in our DFT code, 10 runs (45 to 55 atoms): 9 to 17 s each on one H200.", "r²SCAN relaxation of one of the parted halves, in our DFT code, 2 runs (36 atoms): 70 to 73 s each on 16 vCPUs (AMD EPYC).", "PBEsol relaxation of a bulk crystal, in our DFT code (2 atoms): 10 s on 8 vCPUs (AMD EPYC).", "PBEsol single point, in our DFT code, 2 runs (55 to 91 atoms): 26 to 27 s each on one H200.", "RPBE relaxation of a bulk crystal, in our DFT code (2 atoms): 11 s on 8 vCPUs (AMD EPYC).", "RPBE single point, in our DFT code, 2 runs (55 to 91 atoms): 22 to 28 s each on one H200.", "r²SCAN single point, in our DFT code (36 atoms): 700 s on 16 vCPUs (AMD EPYC).", "PBEsol single point, in our DFT code (36 atoms): 290 s on 16 vCPUs (AMD EPYC).", "RPBE single point, in our DFT code (36 atoms): 227 s on 16 vCPUs (AMD EPYC).", "r²SCAN transmission in our DFT code, 3 runs (190 atoms): 109 to 121 s each on one H200.", "PBEsol transmission in our DFT code (190 atoms): 107 s on one H200.", "LAK transmission in our DFT code (190 atoms): 129 s on one H200."]}